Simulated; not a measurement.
{"formula": "Mn3In2Sb3O14", "space_group": "C2/m", "property": "orbital make-up of the electronic states", "method": {"name": "r²SCAN+U (U = 1.7 eV on Mn), with Löwdin's projections of the states", "program": "our DFT code", "known_error": "In our tests on eleven compounds of Cr to Ni, VASP's U, which acts on other orbitals than our DFT code's, gave the d states 1 to 9 points more of the valence edge, in one made the lowest empty state another band's, and moved the d states' centre up by up to 0.4 eV and the anion's p down by up to 0.6 in the five where those were compared, while another choice of orbitals often changes a share by 10 to 60% of itself."}, "notes": ["Our DFT code projects the states on free atoms' orbitals, made orthogonal by Löwdin's method, and our own script averages over energy, so counts and shares are approximate.", "A shell's centre is the mean energy of the middle 80% of its filled states, over all its element's atoms, and its marks are the means around their 10% and 90% points. Its count includes its share of the bonds, so a formally empty shell has one too.", "What a shell has below the lowest energy that is counted, as in the 2s bands of N, O and F, is left out, so its count can be short.", "Energies are from the valence-band top, and states are counted down to −12 eV, or −17 for In 5s and Sb 5s. A shell may have gaps between its marks, so its centre is a mean and needn't be a level. Weight in a distant band can pull a mark far out, and the centre too.", "The U lowers the filled states of the shell that it acts on and raises the empty ones, so these figures depend on its size.", "The shares of the highest filled and the lowest empty state are means over any states that are degenerate with them. Those within 0.3 eV can differ, since a flatter band nearby can outweigh that state.", "These states are calculated without spin–orbit coupling, which would split In 5p and Sb 5p.", "The remaining notes are on the crystal's structure and ground state.", "In our tests on oxides of divalent Mn or Ni, the gap in r²SCAN with a U was mostly too narrow, by up to 1.8 eV.", "r²SCAN+U can choose the wrong magnetic order, or give one to a crystal that really has none."], "caution": "Some of these results are doubtful; see the notes after them.", "values": {"filled_shells": {"Mn 3d": {"electrons_per_atom": 5.0, "centre_eV": -3.1, "lower_mark_eV": -5.3, "upper_mark_eV": -1.1}, "In 5s": {"electrons_per_atom": 0.6, "centre_eV": -5.87, "lower_mark_eV": -6.9, "upper_mark_eV": -3.6}, "In 5p": {"electrons_per_atom": 0.7, "centre_eV": -4.36, "lower_mark_eV": -6.1, "upper_mark_eV": -2.6}, "Sb 5s": {"electrons_per_atom": 0.6, "centre_eV": -9.56, "lower_mark_eV": -10.7, "upper_mark_eV": -6.3}, "Sb 5p": {"electrons_per_atom": 1.0, "centre_eV": -6.21, "lower_mark_eV": -8.3, "upper_mark_eV": -3.6}, "O 2p": {"electrons_per_atom": 5.1, "centre_eV": -3.84, "lower_mark_eV": -6.9, "upper_mark_eV": -1.8}}, "shares_within_0.3_eV_of_the_valence_band_top_percent": {"O 2p": 53, "Mn 3d": 41, "Sb 5p": 1, "the rest": 5}, "shares_within_0.3_eV_of_the_conduction_band_bottom_percent": {"In 5s": 28, "O 2p": 14, "Sb 5s": 14, "Mn 3d": 1, "In 5p": 1, "the rest": 41}, "shares_of_the_highest_filled_state_percent": {"O 2p": 58, "Mn 3d": 38, "the rest": 4}, "shares_of_the_lowest_empty_state_percent": {"In 5s": 28, "Sb 5s": 16, "O 2p": 10, "Mn 3d": 1, "the rest": 46}, "other_spins_edge_below_the_valence_band_top_eV": 0.45, "other_spins_edge_above_the_conduction_band_bottom_eV": 0.01, "top_and_bottom_have_opposite_spins": false}, "structure": {"cell": {"a": 12.165, "b": 7.097, "c": 7.252, "beta": 124.18}, "sites": [["Mn", "2a", 0, 0, 0], ["Mn", "2b", 0, 0.5, 0], ["Mn", "2c", 0, 0, 0.5], ["In", "4f", 0.25, 0.25, 0.5], ["Sb", "2d", 0, 0.5, 0.5], ["Sb", "4e", 0.25, 0.25, 0], ["O", "4i", 0.1271, 0, 0.3815], ["O", "4i", 0.1701, 0, 0.9372], ["O", "4i", 0.4034, 0, 0.6392], ["O", "8j", 0.119, 0.289, 0.6782], ["O", "8j", 0.1285, 0.3009, 0.0901]], "relaxed_in": "r²SCAN+U (U = 1.7 eV on Mn)", "starting_structure": "a calculated one from the Materials Project"}, "ground_state": {"method": "r²SCAN+U", "program": "our DFT code", "energy_above_hull_meV_per_atom": 40, "magnetic_order": "ferrimagnetic", "kind_of_order_is_decided_in_this_method": false}, "notes_on_the_results": {"notes": ["The rest of the states lies in shells that aren't named, such as most elements' outer s, or in no orbital, as between the atoms. At the conduction-band bottom it is so large that the named shells are a poor description. Most metals' empty p shells aren't projected on, so their neighbours' counts and shares take in part of that weight.", "The remaining notes are on the crystal's structure and ground state.", "The magnetic order is undecided, since the lowest states are too close to rank with confidence.", "The electrons with a U may settle in several states, and this is the lowest that a search found in this cell."]}, "run_times": {"this_property": ["Our DFT code, r²SCAN+U single point with density of states (22 atoms, 5×5×5 k-mesh, 10×10×10 k-mesh for the density of states, spin-polarised): 1.9 min on 16 vCPUs (AMD EPYC)."]}}